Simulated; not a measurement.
{"formula": "GaTe", "space_group": "C2/m", "property": "point defect", "of": {"defect": "Se on Te's site", "site": ["Te", "4i", 0.3395, 0, 0.3249]}, "method": {"name": "r²SCAN+rVV10 supercell at one k-point, searched from several starting structures in PBEsol, corrected for its size, and set against HSE06's band edges", "program": "VASP 6.6.1, with our DFT code for the band edges and the permittivity, and pydefect 0.10.1 for the correction", "known_error": "This sort of defect wasn't checked systematically, but donors' levels deeper than 0.1 eV were 0.4 eV from measured ones on average, and anion vacancies' 0.6 eV; formation energies were 0.5 eV off for Schottky and Frenkel pairs, nearly all in halides, and a like calculation of neutral oxygen vacancies was 0.8 eV off."}, "notes": ["Charges from +2 to −2 were calculated, in a supercell of 48 atoms whose images lie 10.7 Å apart. There, at one mean-value k-point, away from Γ, VASP relaxed 16 defect structures with PBEsol, and then, with r²SCAN+rVV10, the best at each charge that the defect held. A relaxation stops, often at its first step in the second functional, once it is predicted to gain under 4 meV more in the first or 8 meV in the second, and that gain is counted. One that runs out of steps may have up to 50 meV left. The size correction (after Kumagai and Oba) uses a static permittivity of 7.7 to 12.3 by axis. Of three sites it is on the one that is lowest at a charge of 0, by 0.01 and 0.03 eV in PBEsol. Its other charges were started only there, and on another site its levels may differ.", "An electron that might trap itself beside it wasn't sought. Only the nearest neighbours are listed, so longer bonds may be left out.", "The remaining notes are on the crystal's structure and ground state.", "The gap in r²SCAN+rVV10 is typically 20 to 30% too narrow, by our tests."], "caution": "Some of these results are doubtful; see the notes after them.", "values": {"host_band_gap_eV": 1.68, "stable_charges": [0], "transition_levels": [], "formation_energy_with_fermi_level_at_valence_band_top_eV": {"0": 0.09}, "formation_energy_with_fermi_level_in_mid_gap_eV": 0.09, "growth_for_these_energies": {"favours_the_defect": "most", "chemical_potentials_from_elements_at_0_K_eV": {"Se": -0.78, "Te": -0.25}, "in_equilibrium_with": ["solid GaSe from the Materials Project"]}}, "structure": {"cell": {"a": 17.595, "b": 4.084, "c": 10.543, "beta": 105.3}, "sites": [["Ga", "4i", 0.0629, 0, 0.0824], ["Ga", "4i", 0.2604, 0, 0.6986], ["Ga", "4i", 0.3623, 0, 0.583], ["Te", "4i", 0.0409, 0, 0.3253], ["Te", "4i", 0.3395, 0, 0.3249], ["Te", "4i", 0.345, 0, 0.9482]], "relaxed_in": "r²SCAN+rVV10", "starting_structure": "a measured one from the Crystallography Open Database"}, "ground_state": {"method": "r²SCAN+rVV10", "program": "our DFT code", "energy_above_hull_meV_per_atom": 0, "magnetic_order": "none"}, "notes_on_the_results": {"notes": ["Aligned by the mean electrostatic potential, HSE06's valence-band top lies 0.16 eV below r²SCAN+rVV10's, and its conduction-band bottom 0.24 eV above r²SCAN+rVV10's, whose gap is 1.28 eV with the supercell's settings. These values leave out spin–orbit coupling, which narrows the ground state's gap by 0.05 eV. Unless it is said below, a deep level stays put while those edges move, so its depth changes by that edge's shift.", "The defect is neutral at every Fermi level, with no level in the gap. No negative state was found to be stable in the gap (though the crossing (0/−2) lies only 0.26 eV inside the conduction band).", "At a charge of 0, it has 3 Ga at 2.48 to 2.50 Å, where Te had 3 Ga at 2.66 Å.", "At a charge of −2 it or the atoms near it can rearrange, but the best such structure that was found misses being stable by 0.52 eV where it comes nearest: it has 3 Ga at 2.45 to 2.81 Å, where Te had 3 Ga at 2.66 Å, and lies 0.4 Å off the site, and one Ga atom has moved 0.7 Å off its site.", "These numbers aren't settled, and are only for information. With the Fermi level at the valence-band top, the formation energy came out at 3.98 eV at a charge of −2."]}, "run_times": {"this_property": ["Our DFT code, r²SCAN single point, 2 runs (12 atoms): 7 s (36 k-points) and 12 s (120 k-points) on 4 vCPUs (AMD EPYC).", "Our DFT code, r²SCAN single point with band energies (12 atoms, 36 k-points, bands at 63 k-points): 13 s on 16 vCPUs (AMD EPYC).", "Our DFT code, r²SCAN single point with band energies, 4 runs (12 atoms): from 7 s (36 k-points, bands at 11 k-points) to 15 s (60 k-points, bands at 4 k-points) on 4 vCPUs (AMD EPYC), summing to 44 s.", "Our DFT code, HSE06 single point with band energies (12 atoms, 60 k-points, bands at 5 k-points): 2.7 min on 32 vCPUs (AMD EPYC).", "Our DFT code, r²SCAN DFPT Γ-point phonons, permittivity and Born charges with their ground state (12 atoms, 60 k-points, further k-points of its own for the field's response): 3.0 min on 16 vCPUs (AMD EPYC).", "pydefect, finite-size charge corrections, 14 runs: 2 to 4 s each on 4 vCPUs (AMD EPYC), summing to 40 s.", "Its runs, timed or not, include those on the perfect crystal, and any on an element, but not those behind its hull of competing phases."]}}